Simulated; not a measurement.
{"fragment": "CH3C(O)CHC(CH2)O", "formula": "C5H6O2", "face": "Mo(321)", "about": "Part of a network of reactions for the thermal atomic layer deposition of Mo on itself. The slab was cut from the crystal at rev-vdW-DF2's lattice (a = 3.149 Å), and is 8.2 Å thick, with its lowest 45% of atoms held. It has narrow (110) terraces, between close-packed steps. In rev-vdW-DF2's tests of this slab with Cl, CO and an adatom, a finer k-mesh than the energies' moved an energy of adsorption by up to 0.02 eV (0.9%), a wider cell (where the site was the same) by 0.010 eV (0.5%), and more held layers by 0.007 eV (0.4%), where the percentages are of those energies' mean size.", "method": "Plane-wave PAW DFT. rev-vdW-DF2 made the structures and vibrations, from starts that learned potentials proposed, and r²SCAN+rVV10, optB88-vdW and RPBE are single points on those structures. optB88-vdW is close kin to rev-vdW-DF2, so their agreement shows little, and RPBE has no dispersion, so it binds large fragments too weakly. A star marks what is adsorbed. Each fragment is alone in its cell on a clean face, where a film that grows is crowded and rough. Energies are electronic, with no zero-point energy unless they say so. The slab is Mo66, with its lowest 30 atoms held, in a cell of 1.11 nm² by 25 Å, with a dipole correction. Its k-mesh is 2×2 shifted for structures and 3×3 for energies, which are extrapolated from a Gaussian smearing of 0.2 eV. Each energy had a search for lower electronic states. rev-vdW-DF2's also tested for a magnet, and the other methods have spin only where it found one. Free molecules and solids were relaxed in rev-vdW-DF2 too, in cells and meshes of their own, and each method has one cutoff for them and the slab. Atoms count as bonded within 1.22 times the sum of their covalent radii plus 0.1 Å, and hollows of different stacking aren't told apart. Wavenumbers are with the slab held still, so by the reduced mass the stretch of a bond to one of its atoms is too low, by up to about half where that atom is much the lighter.", "search": "The learned potential PET-MAD relaxed 112 starts, which were made by docking it at random sites. It then tried 96 changes to the lowest. Another learned potential relaxed 144 more starts. DFT relaxed 5 of the proposed structures.", "known_errors": ["Against 9 binding energies of H, O and small molecules on Ru, Rh and Ir, derived from measurements, the mean absolute error was 0.33 eV (29% of the mean size) in rev-vdW-DF2, 0.49 (43%) in r²SCAN+rVV10, 0.33 (29%) in optB88-vdW and 0.29 (25%) in RPBE. In rev-vdW-DF2, all of them were too strong. RPBE's error is mostly that of NH₃ and two alkanes, which it binds too weakly or not at all. In rev-vdW-DF2, 7 differences between them of over 0.2 eV (0.61 on average) were 25% off, and 100% had the right sign. So rev-vdW-DF2 missed our pass mark (0.2 eV and 25%, with differences under 50% off and 85% right in sign). Trends between faces are barely tested. No measured case had a halogen, a precursor or a large ligand, or was on Mo or a compound.", "A random 75 early fragments were searched again, about three times as hard and from another seed. In rev-vdW-DF2 that found a state over 0.1 eV lower (3% of a mean formation energy) in 6 of them, by at most 0.8 eV. The larger ones among them had had about 50 to 65 starts on PET-MAD, where later ones have 112."], "first_starts_that_became_something_else_on_PET-MAD": {"CH3CCHC(CH2)O* + O*": 2}, "formation_energy_eV": {"reaction": "5 CH4(g) + 2 H2O(g) → CH3C(O)CHC(CH2)O* + 9 H2(g)", "rev-vdW-DF2": 2.02, "r²SCAN+rVV10": 2.35, "optB88-vdW": 2.0, "RPBE": 4.6, "range": "2.60 eV, 95% of their mean size (0.35 eV without RPBE)", "signs": "agree"}, "in_rev-vdW-DF2": {"bonded": "C to 2 Mo (×3); C to 1 Mo; O to 2 Mo (×2)", "bonds_to_the_slab_Å": {"C1–Mo(s)": [2.33, 2.5], "C4–Mo(s)": [2.26], "O5–Mo(s)": [2.17, 2.21], "C6–Mo(s)": [2.52, 2.6], "C8–Mo(s)": [2.4, 2.55], "O13–Mo(s)": [2.06, 2.2]}, "own_bonds_Å": {"C1–C4": 1.45, "C4–O5": 1.38, "C4–C6": 1.45, "C6–C8": 1.47, "C8–C9": 1.51, "C8–O13": 1.42}, "bader_charge_e": -1.86, "bader_charges_e": {"C1": -0.32, "C4": 0.4, "O5": -1.09, "C6": -0.2, "C8": 0.24, "C9": 0.03, "O13": -1.05}, "work_function_eV": {"clean": 4.45, "with_it": 4.28}, "d_band_centre_of_the_bonded_atoms_when_clean_eV": -0.18, "largest_move_of_a_slab_atom_Å": 0.19, "wavenumbers_cm-1": "102 143 154 203 216 250 260 309 354 378 396 423 491 518 550 626 646 750 791 829 912 933 988 1007 1064 1173 1193 1239 1345 1349 1385 1414 1423 2780 2907 2972 3010 3020 3041", "poses_and_their_eV_above_it_on_the_structures_mesh": [["C to 2 Mo (×3); C to 1 Mo; O to 2 Mo (×2)", 0.0], ["C to 1 Mo (×4); O to 2 Mo (×2)", 0.17], ["C to 2 Mo (×2); C to 1 Mo (×2); O to 2 Mo (×2)", 0.35], ["C to 1 Mo (×2); O to 2 Mo (×2)", 0.51]], "structure_Å": "C1 0.00 0.00 1.25; H2 -0.84 -0.63 1.55; H3 0.98 -0.43 1.56; C4 -0.13 1.42 1.51; O5 1.01 2.19 1.62; C6 -1.47 2.00 1.49; H7 -2.26 1.30 1.78; C8 -1.84 3.41 1.63; C9 -2.92 3.71 2.65; H10 -3.27 4.75 2.56; H11 -2.52 3.56 3.67; H12 -3.78 3.05 2.50; O13 -0.77 4.34 1.68; Mo(s) 1.41 -0.71 -0.68; Mo(s) -0.56 1.15 -0.70; Mo(s) 0.56 3.63 0.07; Mo(s) 2.45 1.67 0.04; Mo(s) -2.50 3.06 -0.65; Mo(s) -1.55 5.44 0.11"}, "run_times": ["a search for a fragment's poses with the learned potential PET-MAD (79 atoms): 602 s on 16 vCPUs (AMD EPYC).", "relaxations with a learned potential, and not DFT (79 atoms): 21 s on one shared H100.", "rev-vdW-DF2 relaxation of a slab, 6 runs (66 to 79 atoms): 29 to 270 s each on 16 vCPUs (AMD EPYC, Intel Xeon).", "rev-vdW-DF2 single point on a slab, with a search for lower electronic states, 3 runs (66 to 79 atoms): 16 to 1,025 s each on 16 vCPUs (AMD EPYC, Intel Xeon).", "r²SCAN+rVV10 single point on a slab, with a search for lower electronic states, 2 runs (66 to 79 atoms): 117 to 183 s each on 16 vCPUs (AMD EPYC).", "optB88-vdW single point on a slab, with a search for lower electronic states, 2 runs (66 to 79 atoms): 36 to 54 s each on 16 vCPUs (AMD EPYC).", "RPBE single point on a slab, with a search for lower electronic states, 2 runs (66 to 79 atoms): 34 to 77 s each on 16 vCPUs (AMD EPYC).", "rev-vdW-DF2 force constants of an adsorbate by finite differences in the DFT code, 3 runs (79 atoms): 483 to 2,741 s each on 16 vCPUs (AMD EPYC, Intel Xeon)."]}